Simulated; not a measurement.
{"formula": "V5O12", "space_group": "C2", "property": "phonon spectrum", "method": {"name": "harmonic phonons by finite displacements in r²SCAN+U", "program": "The DFT code for the forces and phonopy 4.13 for the interpolation, with our own scripts for the force constants and sums", "known_error": "In our tests of r²SCAN on magnetic insulators, mostly with a U, the highest optical frequency at Γ, without any longitudinal shift, was typically 1% from the measured one and at worst 35% (17 crystals), and the entropy, which lacks the spins' part, up to 22% too low (4)."}, "notes": ["The force constants are from frozen waves at 6 distinct wavevectors, on a superlattice that is at least 11 Å across.", "The LO–TO splitting is from Born charges and ε∞ found by perturbation theory with PBEsol+U, on the crystal as relaxed in PBEsol+U, with a U of 2.4 eV on V, so the longitudinal modes and the highest frequency are less sure than the rest.", "The sums over the modes are given whether or not the crystal survives to each temperature, and leave out anharmonicity, thermal expansion and the spins' part.", "An instability between the calculated wavevectors could be missed, as could a weak one to a uniform strain.", "The Debye temperature is that of a Debye spectrum with the same mean frequency, and can lie far from the usual one, which rests on the sound waves.", "A negative frequency is an imaginary one.", "Wavevectors q are in the reciprocal axes of the conventional cell.", "The remaining notes are on the crystal's structure and ground state.", "r²SCAN+U can choose the wrong magnetic order, or give one to a crystal that really has none.", "A U can give moments to a compound with one d electron that really has none, as it does the metal SrVO₃, and VO₂, whose ions really pair."], "caution": "Some of these results are doubtful; see the notes after them.", "values": {"has_imaginary_modes": null, "highest_frequency_cm-1": 1074, "optical_frequencies_at_gamma_cm-1": [64, 88, 97, 108, 109, 118, 132, 162, 169, 174, 202, 207, 207, 221, 225, 240, 270, 270, 282, 295, 295, 308, 311, 327, 336, 344, 367, 373, 402, 408, 432, 466, 516, 546, 598, 603, 650, 655, 667, 687, 826, 829, 870, 908, 934, 963, 1029, 1063], "frequencies_at_zone_boundary_cm-1": {"q = (1, 0, 0)": [16, 58, 65, 76, 78, 80, 123, 127, 141, 157, 164, 186, 194, 196, 208, 214, 221, 245, 257, 282, 282, 294, 303, 307, 317, 320, 330, 340, 342, 356, 378, 391, 419, 436, 473, 539, 569, 597, 608, 649, 658, 695, 723, 832, 855, 884, 925, 938, 1000, 1026, 1074], "q = (1/2, 1/2, 1/2)": [38, 51, 61, 77, 88, 96, 119, 143, 158, 170, 177, 182, 191, 199, 213, 226, 232, 240, 252, 257, 268, 272, 285, 294, 299, 310, 321, 334, 339, 362, 377, 400, 408, 435, 473, 520, 526, 573, 594, 659, 678, 758, 779, 829, 876, 890, 940, 948, 977, 1050, 1052], "q = (1/2, 1/2, 0)": [40, 52, 63, 70, 79, 99, 103, 116, 131, 142, 157, 168, 194, 201, 208, 210, 230, 242, 249, 266, 276, 289, 292, 305, 307, 321, 325, 340, 342, 359, 377, 401, 408, 460, 472, 531, 543, 597, 605, 649, 656, 676, 730, 830, 859, 880, 933, 941, 988, 1052, 1062], "q = (1, 0, 1/2)": [42, 57, 66, 75, 90, 122, 123, 151, 169, 172, 177, 181, 190, 197, 214, 222, 226, 248, 253, 254, 266, 283, 284, 300, 305, 316, 319, 343, 348, 362, 374, 398, 409, 430, 466, 518, 533, 574, 588, 664, 687, 753, 759, 833, 870, 903, 941, 941, 995, 1026, 1068], "q = (0, 0, 1/2)": [45, 63, 64, 76, 88, 105, 110, 136, 149, 159, 159, 182, 184, 204, 212, 218, 224, 232, 233, 254, 264, 276, 286, 292, 294, 308, 318, 342, 350, 353, 385, 402, 405, 442, 477, 513, 531, 574, 588, 659, 667, 752, 829, 833, 850, 925, 941, 950, 958, 1030, 1063]}, "dispersion_cm-1": {"(ζ, 0, 0)": {"ζ = 0": [0, 0, 0, 64, 88, 97, 108, 112, 122, 132, 162, 169, 186, 203, 207, 207, 221, 229, 240, 270, 272, 295, 295, 305, 311, 325, 327, 336, 344, 367, 373, 402, 408, 466, 486, 537, 546, 600, 603, 650, 655, 687, 722, 829, 870, 908, 930, 947, 963, 1029, 1063], "ζ = 1/2*": [-17, 60, 66, 73, 82, 90, 108, 121, 129, 133, 159, 176, 189, 194, 210, 218, 225, 245, 249, 273, 278, 295, 300, 305, 307, 321, 331, 336, 349, 358, 380, 396, 410, 457, 483, 525, 561, 598, 605, 648, 655, 692, 719, 830, 869, 895, 921, 938, 988, 1028, 1070], "ζ = 1": [16, 58, 65, 76, 78, 80, 123, 127, 141, 157, 164, 186, 194, 196, 208, 214, 221, 245, 257, 282, 282, 294, 303, 307, 317, 320, 330, 340, 342, 356, 378, 391, 419, 436, 473, 539, 569, 597, 608, 649, 658, 695, 723, 832, 855, 884, 925, 938, 1000, 1026, 1074]}, "(0, ζ, 0)": {"ζ = 0": [0, 0, 0, 64, 88, 97, 108, 109, 118, 132, 169, 172, 174, 202, 207, 210, 225, 225, 242, 270, 273, 282, 295, 308, 311, 323, 327, 343, 355, 367, 373, 408, 413, 432, 472, 516, 547, 598, 603, 650, 656, 667, 727, 826, 859, 870, 934, 944, 973, 1063, 1063], "ζ = 1/2*": [19, 54, 56, 73, 77, 96, 109, 128, 129, 149, 161, 176, 181, 203, 206, 214, 216, 237, 249, 269, 281, 289, 297, 304, 312, 322, 324, 340, 352, 365, 372, 399, 415, 439, 471, 535, 544, 597, 606, 649, 657, 676, 725, 824, 865, 869, 933, 943, 986, 1048, 1070], "ζ = 1": [16, 58, 65, 76, 78, 80, 123, 127, 141, 157, 164, 186, 194, 196, 208, 214, 221, 245, 257, 282, 282, 294, 303, 307, 317, 320, 330, 340, 342, 356, 378, 391, 419, 436, 473, 539, 569, 597, 608, 649, 658, 695, 723, 832, 855, 884, 925, 938, 1000, 1026, 1074]}, "(0, 0, ζ)": {"ζ = 0": [0, 0, 0, 68, 88, 97, 108, 110, 118, 132, 162, 172, 175, 203, 207, 208, 221, 225, 240, 270, 272, 282, 295, 295, 308, 311, 336, 344, 344, 369, 373, 402, 408, 460, 466, 520, 546, 603, 603, 655, 662, 687, 826, 829, 869, 908, 925, 959, 963, 1029, 1063], "ζ = 1/4*": [-19, 36, 60, 69, 92, 99, 116, 125, 135, 147, 157, 173, 184, 193, 210, 214, 219, 225, 239, 256, 272, 281, 287, 298, 304, 310, 332, 340, 345, 358, 381, 401, 409, 453, 473, 515, 531, 588, 600, 654, 670, 717, 828, 830, 859, 920, 928, 958, 962, 1029, 1063], "ζ = 1/2": [45, 63, 64, 76, 88, 105, 110, 136, 149, 159, 159, 182, 184, 204, 212, 218, 224, 232, 233, 254, 264, 276, 286, 292, 294, 308, 318, 342, 350, 353, 385, 402, 405, 442, 477, 513, 531, 574, 588, 659, 667, 752, 829, 833, 850, 925, 941, 950, 958, 1030, 1063]}}, "density_of_states": {"bin_width_cm-1": 100, "percent_of_modes": [10, 16, 20, 15, 7, 7, 6, 3, 6, 6, 4]}, "mean_frequency_cm-1": 410, "mean_frequency_by_element_cm-1": {"V": 366, "O": 429}, "debye_temperature_of_the_mean_frequency_K": 787, "widest_gap_cm-1": 38, "branch_groups": [{"branches": 33, "range_cm-1": [0, 419], "kinetic_energy_percent": {"O": 70, "V": 30}}, {"branches": 2, "range_cm-1": [430, 490], "kinetic_energy_percent": {"O": 81, "V": 19}}, {"branches": 4, "range_cm-1": [510, 609], "kinetic_energy_percent": {"O": 53, "V": 47}}, {"branches": 5, "range_cm-1": [647, 833], "kinetic_energy_percent": {"O": 67, "V": 33}}, {"branches": 5, "range_cm-1": [850, 1000], "kinetic_energy_percent": {"O": 84, "V": 16}}, {"branches": 2, "range_cm-1": [1026, 1074], "kinetic_energy_percent": {"O": 77, "V": 23}}], "zero_point_energy_meV_per_atom": 76.3, "vibrational_free_energy_meV_per_atom": {"50 K": 76, "100 K": 74, "200 K": 64, "298 K": 47, "600 K": -40, "1000 K": -208}, "vibrational_entropy_J_per_K_mol_atoms": {"50 K": 2.1, "100 K": 5.8, "200 K": 13.5, "298 K": 19.9, "600 K": 34.2, "1000 K": 46.0}, "isochoric_heat_capacity_J_per_K_mol_atoms": {"50 K": 3.3, "100 K": 7.9, "200 K": 14.3, "298 K": 17.9, "600 K": 22.4, "1000 K": 23.9}, "isochoric_specific_heat_at_298_K_J_per_g_K": 0.68, "mean_on_site_force_constant_N_per_m": {"V": 639, "O": 253}, "rms_displacement_along_one_axis_at_298_K_Å": null, "rms_displacement_along_one_axis_at_0_K_Å": null, "rms_displacement_by_axis_at_298_K_Å": null}, "structure": {"cell": {"a": 10.032, "b": 8.586, "c": 5.86, "beta": 110.25}, "sites": [["V", "2a", 0, 0, 0], ["V", "4c", 0.2001, 0.6615, 0.9807], ["V", "4c", 0.2191, 0.4819, 0.5066], ["O", "4c", 0.0999, 0.9939, 0.3267], ["O", "4c", 0.1244, 0.1659, 0.9512], ["O", "4c", 0.1329, 0.567, 0.6968], ["O", "4c", 0.1332, 0.8423, 0.9565], ["O", "4c", 0.1575, 0.5576, 0.2036], ["O", "4c", 0.1818, 0.302, 0.4836]], "relaxed_in": "r²SCAN+U (U = 1 eV on V)", "starting_structure": "a calculated one from the Alexandria database"}, "ground_state": {"method": "r²SCAN+U", "program": "dft", "energy_above_hull_meV_per_atom": 50, "magnetic_order": "antiferromagnetic"}, "notes_on_the_results": {"notes": ["No mode is imaginary at the wavevectors that were calculated. Between them the interpolation dips to 27i cm⁻¹ in a few modes, which is probably its own error. Calculated directly at q = (0, 0, 1/5), where it gave 26i, the lowest mode is 31 cm⁻¹. The interpolation dips at q = (2/5, 2/5, −1/5), q = (2/5, 0, 0) and q = (3/4, 0, 1/8) too, where there is no direct result.", "The optical frequencies at Γ are without the shift of the longitudinal modes, which takes none above the highest.", "The zone's boundary is listed only where a wave doubles the cell. The softest mode there has 53% of its kinetic energy on O and 47% on V. O moves furthest.", "The displacements are unsettled and may be far off, and the sums at 50 to 200 K are less sure than the rest, since they rest on the longest waves, which the interpolation makes too soft.", "A mode at Γ or on the zone's boundary is too soft, beside the calculation's noise, to be sure of its frequency or that it's real.", "The forces are those of its calculated antiferromagnetic order at 0 K.", "The dispersion's lines are in the reciprocal axes of the conventional cell, and run from Γ up to the wave that doubles the primitive cell. A point with * is interpolated, which is least sure for the lowest branches, and can make a real mode imaginary. At ζ = 0 the longitudinal modes have their shift for that direction. Here the interpolation may well make the lowest modes too soft.", "The remaining notes are on the crystal's structure and ground state.", "Another structure of this formula, one from the Materials Project in space group P2_1/c, lies 21 meV per atom below the crystal."]}, "run_times": {"this_property": ["r²SCAN+U single point, 260 runs (spin-polarised): from 28 s (34 atoms, 48 k-points) to 18 min (170 atoms, 12 k-points) on 16 vCPUs, summing to 11 h.", "PBEsol+U single point, 2 runs (34 atoms, 24 k-points, spin-polarised): 47 to 51 s each on 4 vCPUs (AMD EPYC).", "PBEsol+U single point (34 atoms, 90 k-points, spin-polarised): 34 s on 16 vCPUs (AMD EPYC).", "PBEsol+U search for the lowest filling of the orbitals (34 atoms, 6 k-points, spin-polarised, light settings): 2.2 min on 4 vCPUs (AMD EPYC).", "PBEsol+U relaxation (34 atoms, 24 k-points, spin-polarised, 9 steps): 38 s on 16 vCPUs (AMD EPYC).", "PBEsol+U single point with band energies, 3 runs (34 atoms, 90 k-points, spin-polarised): from 31 s (bands at 11 k-points) to 89 s (bands at 82 k-points) on 16 vCPUs (AMD EPYC), summing to 3.1 min.", "PBEsol+U DFPT permittivity and Born charges with their ground state (34 atoms, 54 k-points, further k-points of its own for the field's response, spin-polarised): 76 s on 16 vCPUs (AMD EPYC).", "phonopy, phonon spectrum and thermal properties from given force constants (17 atoms): 14 s on 4 vCPUs (Intel Xeon).", "phonopy, phonon density of states from given force constants (17 atoms): 5 s on 4 vCPUs (Intel Xeon).", "phonopy, phonon dispersion from given force constants (17 atoms): 1 s on 4 vCPUs (Intel Xeon).", "Together these used 181 vCPU-hours."]}}